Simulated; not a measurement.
{"film": "amorphous In–Ga–Zn oxide (In:Ga:Zn = 2:1:2)", "defect": "one H in an oxygen vacancy", "method": "Plane-wave PAW DFT in VASP 6.6.1, with the potentials In_d, Ga_d_GW, Zn, O and H, at 450 eV, in a periodic amorphous cell of about 72 metal atoms, made self-consistent at the one k-point (¼, ¼, ¼). Each run begins with a rough one in PBEsol, which in a charged cell gives a BRMIX warning, as it starts from neutral atoms. Every run is a single point at a structure that r²SCAN relaxed in our DFT code, in a cell that a learned potential had quenched. A defect's structure is a minimum from a search about one site. It needn't be the lowest there, nor its charge the stable one. The cell has one defect for about 100 O, and a uniform background cancels any charge. Its O are matched to the perfect film's by the least movement, which also names any vacant site, and a distance from the defect is from the nearest of that site and its H. r²SCAN and LAK are meta-GGAs, and HSE06 is a screened hybrid. A shift is a core electron's binding energy, as XPS sees it, less its element's mean in the perfect cell. An initial-state shift has no hole, and is that of the depth of r²SCAN's 1s level, for the metals too. A shift with the hole comes from the cost in total energy of taking an electron from one atom's O 1s, In 3d, Ga 2p or Zn 2p shell and out of the cell, while the valence electrons relax, without spin, and the atoms and the other core electrons are held. That cost less the 1s level's depth is set against its mean over eight O, or two atoms of that metal, drawn at random from the perfect cell, and the difference is added to the initial-state shift. A defect's cell is aligned with the perfect one on the levels of the half of the atoms that lie furthest from the defect. The atoms described are any hydroxyl's O, the nearest metal to any H on metal and, where electrons are trapped, the nearby metal or pair of metals whose spheres gain most s electrons in r²SCAN. Beside an H, those must also match the metals that hold the electrons in our DFT code. If that leaves no O or no metal, the most changed one is added, which is that within 4 Å whose 1s level the defect moves most, up or down. In, Ga and Zn count as bonded to O within 2.65, 2.35 and 2.5 Å, and to H within 2.45, 2.2 and 2.25, and H to O within 1.3.", "film's_making": "The film is modelled by 7 cubic, periodic and stoichiometric cells of 161 atoms, with no surface and no hydrogen of their own. A learned potential cooled each from a melt, at 10 K/ps from 1,900 to 700 K, at no pressure. 1 more of this film's cells was dropped for beginning to crystallise. r²SCAN relaxed the cells to zero pressure, though a cube keeps a shear stress of about 1 GPa, and aged them: it put a vacancy (neutral, and +2) or a proton at each O, or a hydride beside each metal atom, relaxed, undid that and relaxed again, and kept any form that was over 0.04 eV lower with no O–O or metal–metal bond. A wider search can still find lower ones. A sputtered or ALD film isn't made so, and its structure may differ.", "known_errors": "An initial-state shift can have the wrong sign beside a defect: in our first 450 or so defects, r²SCAN's hole added 0.4 to 1.0 eV at a hydroxyl, and took 0.3 to 1.0 eV from a metal with trapped electrons, 0.2 ± 0.1 from a hydride's metal and 0.1 ± 0.2 from an O beside a vacancy. Beside a charged defect that was alone, with no free carriers, the shifts would be roughly 0.2 eV higher for each positive charge and lower for each negative one, which can be 100% of them, and that isn't added. The few drawn atoms leave the zero of the shifts with a hole unsure by about 0.04 eV, or 8% of a shift of 0.5 eV. In five defects' cells, a cutoff of 600 eV or four k-points moved r²SCAN's shifts by at most 0.01 eV, or 2% of their mean size. Between gases, such shifts were within about 5% of those of PySCF with all electrons, though each metal had only two or three gases. No larger cell was tried, and no second code has repeated a film.", "lab_check": "Against hydroxyls' measured O 1s shifts in eight crystalline hydroxides and oxyhydroxides, r²SCAN's were 14% (0.16 eV) off on average, mostly too small, which passes our bar of 25%. LAK's and HSE06's were 12% off. In amorphous InGaZnO₄, ZnGa₂O₄ and ZnAl₂O₄, seven separations of O 1s from a metal's line, less the same in that metal's own oxide, were 92% (0.23 eV) off in r²SCAN, which misses that bar, though the sources themselves scatter by 0.1 to 0.3 eV. The shifts of metal–metal bonds in GaSe and InSe had the right sign and were 33% too small, but are too few for a test. No shift at a vacancy or a hydride was checked.", "series": "XPS shifts: single H atoms in oxygen vacancies in amorphous In–Ga–Zn oxide (In:Ga:Zn = 2:1:2)", "cell": {"name": "cell 2, site 93", "atoms_with_no_defect": "In28 Ga14 Zn28 O91", "side_Å": 12.71, "film's_density_g/cm³": 6.03}, "charge": "−1", "hydrogen_is": "H on metal", "metals_about_the_vacant_site_in_the_perfect_film": "In2GaZn", "atoms_within_4_Å_of_the_defect_or_described_below,_by_their_numbers_in_this_cell,_xyz_in_Å": "the vacant site: -0.25 -0.42 -0.03; H 160: 0.00 0.00 0.00; Zn 44: 1.59 -0.10 -0.07; In 24: -1.36 -1.08 1.54; In 6: -1.33 1.85 -0.41; O 128: -2.12 -1.79 -0.36; Ga 28: -0.84 -2.49 -1.40; O 93: 0.32 1.88 -1.96; O 113: 0.44 -1.72 -2.43; O 83: 0.09 2.65 0.97; O 109: -2.70 0.58 0.97; O 149: -0.50 0.26 3.00; Zn 59: 0.67 0.10 -3.00; O 118: 2.66 -0.55 1.47; O 132: -2.58 0.87 -1.86; O 102: 2.76 -0.38 -1.66; O 122: 0.00 -3.69 -0.27; O 139: 2.89 1.64 -0.12; In 19: 0.44 -3.31 1.75; In 13: -3.67 -0.48 -0.73; Ga 36: 1.91 2.59 -1.38; Zn 61: 0.33 2.08 2.84", "about_this_form": ["A wider search in r²SCAN has since found a lower form at this site and charge.", "Its H is bonded as at charge +1, and metals nearby trap the two further electrons. Except in Ga-rich films with no In, such forms nearly always lie over their site's form at +1 in HSE06, even with the Fermi level at the conduction edge."], "atoms": [{"line": "O 1s of atom 118", "is": "the most changed O within 4 Å", "neighbours_(and_how_many_O_each_metal_has)": "Ga at 1.83 Å (4 O), Zn at 1.93 Å (3 O), In at 2.16 Å (6 O)", "from_the_defect_Å": 3.09, "in_the_perfect_film": "Ga at 1.87 Å (4 O), Zn at 1.99 Å (4 O), In at 2.22 Å (6 O), In at 2.51 Å (6 O)", "moved_from_there_Å": 0.43, "initial-state_shift_in_r²SCAN_eV": -0.05, "of_which_the_change_from_the_perfect_film_eV": -0.54, "shift_with_the_hole_eV": {"r²SCAN": 0.05, "LAK": 0.08, "HSE06": 0.04}}, {"line": "Zn 2p of atom 44", "is": "the nearest metal to an H on metal", "neighbours": "O at 1.93, 1.99 and 2.17 Å; H at 1.60 Å; nearest metal Ga at 2.82 Å", "from_the_defect_Å": 1.6, "in_the_perfect_film": "O at 1.88, 1.99, 2.00 and 2.12 Å; nearest metal Ga at 2.82 Å", "moved_from_there_Å": 0.09, "initial-state_shift_in_r²SCAN_eV": 0.96, "of_which_the_change_from_the_perfect_film_eV": 0.56, "shift_with_the_hole_eV": {"r²SCAN": 0.56, "LAK": 0.55, "HSE06": 0.54}}, {"line": "In 3d of atom 19", "is": "a metal with a share of the trapped electrons", "neighbours": "O at 2.10, 2.12, 2.12 and 2.64 Å; nearest metal In at 2.88 Å", "from_the_defect_Å": 3.46, "in_the_perfect_film": "O at 2.08, 2.08, 2.08, 2.10 and 2.28 Å; nearest metal Ga at 3.20 Å", "moved_from_there_Å": 0.66, "s_electrons_gained_in_r²SCAN": 0.12, "initial-state_shift_in_r²SCAN_eV": 0.2, "of_which_the_change_from_the_perfect_film_eV": -0.01, "shift_with_the_hole_eV": {"r²SCAN": -0.31, "LAK": -0.34, "HSE06": -0.34}}, {"line": "In 3d of atom 24", "is": "a metal with a share of the trapped electrons", "neighbours": "O at 2.16, 2.17, 2.20 and 2.25 Å; H at 2.32 Å; nearest metal In at 2.88 Å", "from_the_defect_Å": 2.04, "in_the_perfect_film": "O at 2.16, 2.17, 2.17, 2.19, 2.24 and 2.28 Å; nearest metal Ga at 3.03 Å", "moved_from_there_Å": 0.17, "s_electrons_gained_in_r²SCAN": 0.1, "initial-state_shift_in_r²SCAN_eV": 0.5, "of_which_the_change_from_the_perfect_film_eV": 0.32, "shift_with_the_hole_eV": {"r²SCAN": -0.03, "LAK": -0.04, "HSE06": -0.06}}], "other_atoms_within_4_Å": {"columns": "the atom (and its neighbours), its distance from the defect in Å, its initial-state shift in r²SCAN, and the change in that from the perfect film, in eV", "rows": ["In 6 (5 O and 1 H, was 6 O) 2.31 0.04 0.32", "O 128 (In2Ga, was In2GaZn) 2.34 0.09 0.40", "Ga 28 (4 O, was 5 O) 2.54 -0.12 0.03", "O 93 (InGaZn2) 2.73 0.34 0.10", "O 113 (InGaZn) 2.81 -0.21 0.13", "O 83 (InGaZn) 2.83 -0.08 0.26", "O 109 (In3Ga) 2.83 0.39 0.26", "O 149 (In3Zn) 3.05 0.35 0.20", "Zn 59 (4 O) 3.07 0.10 0.20", "O 132 (In3) 3.23 -0.19 0.19", "O 102 (InGaZn) 3.24 0.04 0.01", "O 122 (In2Ga) 3.29 -0.48 -0.03", "O 139 (InGa2Zn) 3.33 0.09 -0.10", "In 13 (5 O) 3.50 0.20 0.21", "Ga 36 (4 O) 3.50 -0.11 -0.10", "Zn 61 (4 O, was 5 O) 3.54 0.07 0.18"]}, "initial-state_shifts_in_r²SCAN_of_the_cell's_90_O": {"mean_change_from_the_perfect_film_of_the_11_within_4_Å_eV": 0.08, "greatest_eV": {"here": 0.74, "at_the_same_sites_in_the_perfect_film": 0.9}, "number_over_+0.8_eV": {"here": 0, "at_the_same_sites_in_the_perfect_film": 1}}, "rough_addition_to_the_shifts_beside_the_defect_if_it_were_alone,_with_no_background_or_free_carriers,_as_a_point_charge_in_the_film's_calculated_static_permittivity_eV": -0.2, "mean_seconds_for_one_hole_on_16_vCPUs,_with_the_last_two_starting_from_r²SCAN's_orbitals": {"the start in PBEsol": 229, "r²SCAN": 412, "LAK": 571, "HSE06": 2728}, "run_times": ["r²SCAN ground state, with core levels and field gradients, in VASP, 2 runs (161 atoms): 639 to 660 s each on 16 vCPUs (AMD EPYC, Intel Xeon).", "single points with a core hole in r²SCAN, then LAK, then HSE06, in VASP, 4 runs (161 atoms): 2,803 to 4,480 s each on 16 vCPUs (AMD EPYC, Intel Xeon).", "LAK ground state, with core levels and field gradients, in VASP (161 atoms): 789 s on 16 vCPUs (Intel Xeon).", "HSE06 ground state, with core levels and field gradients, in VASP (161 atoms): 3,484 s on 16 vCPUs (Intel Xeon)."]}